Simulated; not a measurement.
{"material": "amorphous Hf₀.₆Si₀.₄O₂ on GaP", "family": "amorphous insulators on silicon, germanium and other cubic channels", "design": {"channel": "GaP", "host": "Hf", "guest": "Si", "share": 0.4, "nitrogen": 0}, "what": "one cell of amorphous Hf₀.₆Si₀.₄O₂", "formula": "Hf21O70Si14", "method": "Quenched from the melt with the learned potential PET-MAD, which also gave the vibrations, and relaxed with its cell in r²SCAN (our DFT code). The gap with vibrations is from one snapshot, so its difference from the gap at rest is noisy. A gap is at Γ. It passes over one filled level for every 20 anions, and up to as many empty ones that are spread over fewer than ten atoms. The optical permittivity is from r²SCAN in VASP.", "check_against_measurements": {"summary": "This method failed its check, against internal photoemission from one group on 12 channels and photoemission from seven groups on silicon. Between channels, a change in the insulator's conduction edge over the channel's valence edge was 0.68 eV off (root mean square), where 0.5 was allowed and predicting no change gives 0.70. A change of insulator was 0.69 eV off for electrons, against 0.64, and 0.87 for holes, against 0.92. Without silica, both were about twice as far off as predicting no change. Against internal photoemission, the conduction edges of insulators other than silica lay 0.5 eV too low on silicon, on average, and 0.5 eV too high on germanium. Barriers for holes were 0.7 eV too high on average, and Al₂O₃'s and HfO₂'s on silicon 0.9 to 2.3 eV too high. Nine of the alloy channels weren't compared, SiGe among them. The channel's gap, which the barrier for electrons subtracts, is unchecked, as are the density, the permittivity and the bonds.", "properties": {}}, "caveats": ["By our own rule, a cell is partly crystallised if its cations' strongest Bragg peak is over half a perfect crystal's. Glassy ones have 0.15 to 0.4 of it, and some lie between.", "The hybrid's gaps of these glasses can miss those of real films by about 2 eV either way. Silica's is 9.9 eV against a measured 8.9 (Afanas'ev and Stesmans, 2000)."], "quench_ps": 13.8, "partly_crystallised": false, "density_g_cm3": 5.82, "optical_permittivity_zz": 3.132, "gap_ev": {"r2scan": 4.897, "hse06": 6.076, "dielectric_dependent_pbe0": 7.546, "dielectric_dependent_pbe0_with_vibrations": 7.311}, "cations": {"Hf": {"anions_around": 5.81, "median_bond_angstrom": 2.072}, "Si": {"anions_around": 4.0, "median_bond_angstrom": 1.624}}, "largest_force_left_ev_angstrom": 0.029, "structure_from_learned_potential": {"lattice_angstrom": [[11.49, 0.0, 0.0], [0.0, 11.49, 0.0], [0.0, 0.0, 11.49]], "sites_fractional": [["O", 0.2058, 0.0344, 0.553], ["Hf", 0.3214, 0.7246, 0.1456], ["Hf", 0.7139, 0.5354, 0.3073], ["O", 0.9879, 0.7002, 0.325], ["Hf", 0.0859, 0.082, 0.4143], ["O", 0.9347, 0.1744, 0.9916], ["O", 0.7543, 0.1403, 0.7116], ["Hf", 0.5686, 0.0583, 0.104], ["O", 0.7407, 0.2699, 0.9128], ["O", 0.4482, 0.9365, 0.623], ["Hf", 0.1476, 0.1494, 0.6799], ["O", 0.9446, 0.114, 0.2995], ["O", 0.421, 0.7549, 0.468], ["Hf", 0.317, 0.0689, 0.9424], ["O", 0.8685, 0.8735, 0.9002], ["O", 0.8443, 0.756, 0.4839], ["O", 0.025, 0.3107, 0.167], ["O", 0.6726, 0.4894, 0.9382], ["O", 0.2712, 0.4088, 0.4708], ["Hf", 0.6978, 0.8782, 0.9197], ["O", 0.6886, 0.7024, 0.9342], ["O", 0.7903, 0.6947, 0.7127], ["Hf", 0.7787, 0.069, 0.3416], ["O", 0.6387, 0.2087, 0.1361], ["O", 0.2711, 0.1361, 0.7958], ["O", 0.1665, 0.3169, 0.6555], ["O", 0.0279, 0.6932, 0.6356], ["Si", 0.1842, 0.3758, 0.3633], ["O", 0.623, 0.4584, 0.1821], ["O", 0.7503, 0.6696, 0.1691], ["O", 0.0943, 0.4893, 0.3512], ["Si", 0.3718, 0.4848, 0.9932], ["Si", 0.2576, 0.4137, 0.6104], ["Si", 0.925, 0.8155, 0.3816], ["O", 0.0873, 0.8657, 0.8516], ["O", 0.1759, 0.0728, 0.2485], ["O", 0.9676, 0.3781, 0.8875], ["O", 0.5908, 0.4828, 0.6908], ["Si", 0.4877, 0.6897, 0.3666], ["O", 0.3296, 0.9573, 0.3614], ["Hf", 0.6652, 0.8158, 0.2318], ["O", 0.8814, 0.8827, 0.6712], ["O", 0.7974, 0.0103, 0.4936], ["O", 0.4892, 0.1117, 0.9494], ["O", 0.5012, 0.3057, 0.3415], ["O", 0.1279, 0.2518, 0.391], ["Si", 0.9399, 0.4187, 0.168], ["Hf", 0.3217, 0.8891, 0.5215], ["O", 0.02, 0.9132, 0.4171], ["O", 0.4486, 0.3689, 0.0448], ["Si", 0.297, 0.9972, 0.2299], ["Hf", 0.0732, 0.51, 0.9367], ["O", 0.0022, 0.1429, 0.5552], ["O", 0.1973, 0.6606, 0.2375], ["Si", 0.7891, 0.7898, 0.6081], ["Si", 0.6079, 0.306, 0.4337], ["O", 0.1738, 0.6821, 0.4593], ["Hf", 0.998, 0.9997, 0.9323], ["O", 0.3911, 0.5582, 0.1144], ["O", 0.7032, 0.2107, 0.395], ["Si", 0.8752, 0.2948, 0.9538], ["Si", 0.1102, 0.6306, 0.342], ["O", 0.8656, 0.4635, 0.2761], ["O", 0.0084, 0.086, 0.7716], ["O", 0.5392, 0.2794, 0.7906], ["Si", 0.1591, 0.6664, 0.5992], ["Hf", 0.0399, 0.1337, 0.146], ["O", 0.6686, 0.4344, 0.4321], ["O", 0.2701, 0.889, 0.1457], ["Hf", 0.7908, 0.5872, 0.0185], ["O", 0.4772, 0.7632, 0.2417], ["O", 0.5209, 0.7509, 0.7558], ["Hf", 0.6358, 0.1422, 0.8321], ["Hf", 0.4295, 0.4229, 0.2405], ["O", 0.3936, 0.069, 0.1521], ["Hf", 0.9566, 0.7411, 0.7875], ["Hf", 0.5868, 0.5979, 0.8154], ["Hf", 0.2388, 0.7814, 0.8397], ["O", 0.6367, 0.9921, 0.2615], ["O", 0.5597, 0.2862, 0.5649], ["O", 0.9674, 0.9855, 0.0985], ["O", 0.9128, 0.6185, 0.9051], ["Hf", 0.6256, 0.3498, 0.0422], ["O", 0.2364, 0.4554, 0.9653], ["O", 0.2674, 0.3752, 0.2494], ["Si", 0.5541, 0.8674, 0.6837], ["O", 0.657, 0.8382, 0.5912], ["O", 0.7016, 0.0463, 0.9722], ["O", 0.6125, 0.9552, 0.7832], ["O", 0.113, 0.644, 0.8361], ["Hf", 0.8776, 0.0561, 0.6382], ["O", 0.3353, 0.9151, 0.8818], ["O", 0.8311, 0.3815, 0.0693], ["O", 0.4414, 0.5441, 0.8866], ["O", 0.1507, 0.0833, 0.0052], ["O", 0.3824, 0.3936, 0.6691], ["O", 0.2093, 0.5429, 0.6429], ["O", 0.61, 0.8737, 0.0739], ["Si", 0.5193, 0.3614, 0.6775], ["O", 0.989, 0.5302, 0.0933], ["O", 0.6331, 0.6925, 0.3684], ["O", 0.2792, 0.7043, 0.9839], ["O", 0.4504, 0.5572, 0.3462], ["O", 0.2446, 0.7727, 0.6518], ["O", 0.8241, 0.872, 0.2946]]}, "structure_after_r2scan": {"lattice_angstrom": [[11.013, -0.135, 0.02], [-0.135, 11.445, 0.028], [0.02, 0.028, 11.911]], "sites_fractional": [["O", 0.2098, 0.0209, 0.5554], ["Hf", 0.2999, 0.7204, 0.1406], ["Hf", 0.7256, 0.5445, 0.3025], ["O", 0.9857, 0.6935, 0.3415], ["Hf", 0.101, 0.075, 0.412], ["O", 0.9481, 0.1861, 0.9803], ["O", 0.7597, 0.1584, 0.7085], ["Hf", 0.5762, 0.0584, 0.0951], ["O", 0.7436, 0.2771, 0.9104], ["O", 0.426, 0.9134, 0.6286], ["Hf", 0.1537, 0.1292, 0.6789], ["O", 0.9465, 0.106, 0.3024], ["O", 0.4201, 0.7587, 0.4507], ["Hf", 0.3167, 0.0499, 0.9497], ["O", 0.8564, 0.8825, 0.8829], ["O", 0.8326, 0.7497, 0.4885], ["O", 0.0303, 0.3067, 0.1697], ["O", 0.6868, 0.4938, 0.9398], ["O", 0.286, 0.3995, 0.476], ["Hf", 0.6769, 0.8772, 0.9064], ["O", 0.7023, 0.7061, 0.9414], ["O", 0.7764, 0.6893, 0.7166], ["Hf", 0.7741, 0.0686, 0.3478], ["O", 0.6508, 0.2091, 0.1333], ["O", 0.2675, 0.0825, 0.7978], ["O", 0.1919, 0.2949, 0.6596], ["O", 0.0103, 0.6967, 0.6344], ["Si", 0.1899, 0.3757, 0.3747], ["O", 0.6339, 0.4646, 0.1795], ["O", 0.7632, 0.6773, 0.1668], ["O", 0.099, 0.4901, 0.3795], ["Si", 0.3827, 0.4874, 0.9876], ["Si", 0.2622, 0.4088, 0.6092], ["Si", 0.9209, 0.811, 0.3917], ["O", 0.0891, 0.8669, 0.8524], ["O", 0.1738, 0.0801, 0.241], ["O", 0.9743, 0.4004, 0.8895], ["O", 0.6147, 0.4831, 0.6984], ["Si", 0.4831, 0.6942, 0.3498], ["O", 0.2981, 0.9571, 0.364], ["Hf", 0.6681, 0.8194, 0.2198], ["O", 0.8717, 0.8806, 0.6669], ["O", 0.7817, 0.0106, 0.4967], ["O", 0.4839, 0.1232, 0.9543], ["O", 0.5004, 0.313, 0.334], ["O", 0.1332, 0.2481, 0.3967], ["Si", 0.9506, 0.4187, 0.1622], ["Hf", 0.3012, 0.8658, 0.518], ["O", 0.0232, 0.9072, 0.4252], ["O", 0.4567, 0.3746, 0.0435], ["Si", 0.2868, 0.9893, 0.2305], ["Hf", 0.092, 0.5327, 0.9371], ["O", 0.0093, 0.1291, 0.5529], ["O", 0.2082, 0.6588, 0.2646], ["Si", 0.7793, 0.7824, 0.6096], ["Si", 0.6072, 0.3149, 0.4279], ["O", 0.1748, 0.6933, 0.4802], ["Hf", 0.9876, 0.0073, 0.9289], ["O", 0.3874, 0.5646, 0.104], ["O", 0.7008, 0.2141, 0.3953], ["Si", 0.8845, 0.3056, 0.9478], ["Si", 0.1146, 0.6308, 0.3658], ["O", 0.8757, 0.4653, 0.2664], ["O", 0.0021, 0.0799, 0.7676], ["O", 0.53, 0.2767, 0.7722], ["Si", 0.1477, 0.6583, 0.6182], ["Hf", 0.0305, 0.1299, 0.1457], ["O", 0.676, 0.4427, 0.4224], ["O", 0.2416, 0.8792, 0.1571], ["Hf", 0.8059, 0.5952, 0.0253], ["O", 0.4677, 0.7656, 0.2288], ["O", 0.5431, 0.7701, 0.7872], ["Hf", 0.6356, 0.1513, 0.8236], ["Hf", 0.4317, 0.4272, 0.2311], ["O", 0.3953, 0.0477, 0.1518], ["Hf", 0.952, 0.7502, 0.7856], ["Hf", 0.6135, 0.6006, 0.8174], ["Hf", 0.2383, 0.7762, 0.8479], ["O", 0.6404, 0.9939, 0.2503], ["O", 0.5541, 0.3033, 0.555], ["O", 0.9351, 0.9955, 0.0877], ["O", 0.933, 0.6459, 0.9204], ["Hf", 0.6394, 0.3518, 0.0461], ["O", 0.2465, 0.4479, 0.9536], ["O", 0.2629, 0.3848, 0.2565], ["Si", 0.5465, 0.8716, 0.6879], ["O", 0.6423, 0.8283, 0.5945], ["O", 0.6977, 0.047, 0.9571], ["O", 0.6054, 0.9755, 0.7676], ["O", 0.1194, 0.6398, 0.8045], ["Hf", 0.8705, 0.0568, 0.6338], ["O", 0.3504, 0.8842, 0.9286], ["O", 0.8396, 0.3808, 0.0669], ["O", 0.4522, 0.5585, 0.8883], ["O", 0.1476, 0.071, 0.0113], ["O", 0.3916, 0.4268, 0.6683], ["O", 0.1824, 0.5239, 0.6304], ["O", 0.6113, 0.876, 0.0664], ["Si", 0.5259, 0.3717, 0.6712], ["O", 0.0029, 0.5324, 0.0923], ["O", 0.6336, 0.7007, 0.3522], ["O", 0.2114, 0.6847, 0.9946], ["O", 0.4497, 0.5588, 0.3344], ["O", 0.2456, 0.7606, 0.666], ["O", 0.8246, 0.8698, 0.3038]]}, "run_times": ["r²SCAN and HSE06 on the channel's crystal in our DFT code (8 atoms): 15 s on 16 vCPUs (AMD EPYC).", "melt, quench and vibrations of the glass with PET-MAD, 6 runs (105 atoms): 1,187 to 1,259 s each on 4 vCPUs (Intel Xeon).", "r²SCAN relaxation of the glass in our DFT code, 6 runs (105 atoms): 178 to 429 s each on 16 vCPUs (AMD EPYC, Intel Xeon).", "levels of the glass in our DFT code, once with HSE06 and twice with dielectric-dependent PBE0, 6 runs (105 atoms): 356 to 573 s each on 16 vCPUs (AMD EPYC, Intel Xeon).", "melt and quench of the insulator on the channel with PET-MAD, 10 runs (220 atoms): 977 to 1,707 s each on 16 vCPUs (AMD EPYC).", "r²SCAN relaxation of the stack in our DFT code, 10 runs (220 atoms): 236 to 488 s each on 16 vCPUs (Intel Xeon)."]}